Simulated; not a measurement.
{"formula": "Y5SbP4", "space_group": "R-3m", "property": "band gap", "method": {"name": "HSE06, without phonons or spin–orbit coupling, but for the values that name the coupling", "program": "dft", "known_error": "In our tests HSE06 closed several narrow gaps, of up to 0.3 eV, and an optical one of 0.75 eV. A zero can also be false where the real crystal has a lower symmetry."}, "structure": {"cell": {"a": 4.062, "c": 50.703}, "sites": [["Y", "3a", 0, 0, 0], ["Y", "6c", 0, 0, 0.2059], ["Y", "6c", 0, 0, 0.3971], ["Sb", "3b", 0, 0, 0.5], ["P", "6c", 0, 0, 0.0966], ["P", "6c", 0, 0, 0.3012]], "relaxed_in": "r²SCAN", "starting_structure": "a calculated one, made by putting other elements into a structure from the Materials Project or the Crystallography Open Database and relaxing it with the learned potential PET-OMat"}, "values": {"band_gap_eV": 0.0, "band_gap_with_spin_orbit_eV": 0.0}, "ground_state": {"method": "r²SCAN", "program": "dft", "energy_above_hull_meV_per_atom": 20, "band_gap_eV": 0.0, "band_gap_with_spin_orbit_eV": 0.0, "magnetic_order": "none"}, "notes_on_the_results": {"notes": ["When HSE06 is made self-consistent with spin–orbit coupling, there is still no gap."]}, "run_times": {"this_property": ["HSE06 single point with band energies (10 atoms, 100 k-points, bands at 2 k-points): 29 s on 16 vCPUs (AMD EPYC).", "r²SCAN+SOC single point with band energies (10 atoms, 128 k-points, with a search for the band edges over many further k-points): 8 s on 16 vCPUs (AMD EPYC).", "HSE06+SOC single point (10 atoms, 100 k-points): 2.1 min on 16 vCPUs (AMD EPYC).", "Together these used 44 vCPU-minutes."]}}